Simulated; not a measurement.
{"material": "amorphous Si₅₃Al₂₅Zr₂₂ oxynitride with 47% N", "family": "silicate glasses and oxynitrides", "design": {"base": "Si", "second": "Al", "second_percent": 25, "third": "Zr", "third_percent": 22, "fourth": null, "fourth_percent": 0, "nitrogen": 47}, "nominal_atomic_percent": {"Al": 9.93, "N": 28.34, "O": 31.95, "Si": 21.05, "Zr": 8.74}, "method": "One cell of this glass, which learned potentials quenched from the melt and DFT then relaxed. One cell's values scatter about the glass's. Springs kept the hot anions from pairing. So fast a quench leaves more disorder than a real glass has, and the composition may really crystallise or unmix. VASP then calculated the cells in r²SCAN+rVV10 at one k-point, without spin. A cell counts as relaxed if no force is over 0.15 eV/Å. A learned potential proposes how the ions follow a strain or a field, and directions in which it slides are pinned. That can leave one cell's modulus a fifth too high. The moduli are Voigt's averages, an upper bound. Neighbours are counted within 1.32 times the cation's usual distance to its three nearest anions, and their means are over the cations. The mean bond length averages each kind of bond's median. The formation energy is from the elements' crystals and molecules, whose runs had their own cutoff and k-meshes, with no correction. The electrons' responses are plain r²SCAN's. The spectrum is of independent electrons on a finer mesh, with the empty bands raised by HSE06's shift. Tauc's line is fitted where α is 30,000 to 200,000 per cm, and no gap is given where it ends well below the cells' lowest transitions. The index is at 633 nm, from ε∞ in a finite field, with that spectrum's dispersion.", "check_against_measurements": {"summary": "Against measurements on dense films and bulk glasses of oxides and oxynitrides, this method's mean error, and its root-mean-square error in a change, were: density 1% low and 5% (45 cases); Young's modulus 18% low and 21% (29 cases); index 1% high and 3% (34 cases); dielectric constant κ 3% low and 37% (76 cases); Tauc gap 13% low and 23% (31 cases, and 1 with no value). Over amorphous materials of all sorts, they were 1% high and 2% for 50 bond lengths, and 1% high and 13% for 53 coordination numbers. No formation energy or thermal conductivity was compared.", "properties": {"density": {"bar": "met", "least_change_taken_as_resolved": "12%"}, "Young's modulus": {"bar": "missed, with an error in a change of 21% (23% among films), against a bar of 11% and 64% for predicting no change", "least_change_taken_as_resolved": "26%"}, "refractive index": {"bar": "missed, with an error in a change of 4.1% among films, against a bar of 3.5% and 19% for predicting no change", "least_change_taken_as_resolved": "7%"}, "dielectric constant κ": {"bar": "missed, with an error in a change of 37% (45% among films), against a bar of 15% and 90% for predicting no change", "least_change_taken_as_resolved": "45%"}, "Tauc gap": {"bar": "missed, with an error in a change of 23%, against a bar of 9% and 39% for predicting no change", "least_change_taken_as_resolved": "26%"}, "mean bond length": {"bar": "missed, with an error in a change of 2.7% among films, against a bar of 2% and 22% for predicting no change", "least_change_taken_as_resolved": "4%"}, "mean coordination number": {"bar": "missed, with an error in a change of 13% (15% among films), against a bar of 10% and 69% for predicting no change", "least_change_taken_as_resolved": "17%"}}}, "atoms_in_the_cell": {"Al": 10, "N": 28, "O": 31, "Si": 21, "Zr": 8}, "density_g_per_cm3": 3.571, "youngs_modulus_gpa": 149.317, "mean_coordination": 4.41, "mean_bond_length_angstrom": 1.849, "formation_energy_ev_per_atom": -2.186, "bulk_modulus_gpa": 83.159, "shear_modulus_gpa": 62.177, "failures": [], "structure_from_the_learned_potential": {"cubic_cell_side_angstrom": 10.516, "positions_angstrom": {"Al": [[3.423, 2.157, 2.28], [0.756, 8.727, 4.873], [5.769, 8.867, 10.05], [6.236, 8.722, 2.522], [5.337, 9.121, 5.038], [3.096, 10.255, 3.566], [8.063, 9.329, 4.908], [8.794, 0.349, 2.333], [6.105, 0.411, 8.089], [2.015, 0.553, 6.538]], "N": [[2.978, 6.047, 4.477], [3.236, 5.914, 7.444], [9.651, 2.893, 8.718], [5.284, 2.58, 5.156], [0.223, 4.686, 6.176], [10.386, 6.778, 0.598], [7.081, 9.606, 8.945], [1.503, 1.581, 7.986], [7.144, 10.214, 1.9], [5.693, 7.732, 1.067], [6.774, 8.139, 4.31], [8.017, 6.495, 5.982], [2.971, 3.523, 6.273], [1.706, 9.313, 0.187], [5.027, 1.374, 2.659], [4.275, 8.305, 8.917], [1.302, 4.202, 9.681], [6.225, 4.929, 1.048], [4.054, 8.062, 5.955], [6.813, 5.036, 3.924], [9.989, 3.566, 3.944], [8.239, 6.676, 2.727], [0.708, 10.36, 5.601], [1.066, 1.401, 0.001], [7.971, 3.772, 6.335], [4.523, 9.132, 3.332], [2.832, 3.128, 3.634], [9.0, 4.621, 1.557]], "O": [[1.362, 7.486, 6.068], [6.539, 6.577, 9.296], [5.599, 4.859, 6.403], [1.855, 7.033, 9.342], [4.59, 1.028, 8.737], [9.121, 1.949, 1.778], [6.288, 1.904, 0.35], [3.179, 0.887, 5.123], [7.263, 1.583, 7.699], [9.598, 8.228, 4.956], [7.164, 3.889, 8.906], [10.29, 10.081, 1.913], [7.348, 2.515, 3.995], [9.186, 5.677, 8.324], [8.974, 0.2, 4.158], [9.686, 0.14, 8.887], [5.364, 9.912, 6.799], [9.815, 2.04, 6.098], [0.836, 3.487, 1.702], [2.316, 0.654, 2.204], [6.452, 0.06, 4.7], [3.287, 2.842, 0.64], [8.574, 10.153, 6.518], [4.436, 3.732, 8.483], [2.788, 9.86, 7.569], [4.25, 5.838, 10.073], [1.981, 8.828, 3.631], [4.828, 10.248, 0.395], [0.441, 6.103, 3.218], [2.45, 6.995, 1.352], [9.426, 8.243, 8.0]], "Si": [[4.154, 8.953, 7.353], [9.539, 3.588, 5.543], [6.061, 1.501, 4.05], [5.873, 0.652, 1.317], [1.37, 7.62, 0.29], [8.607, 9.612, 8.225], [5.732, 6.326, 0.204], [7.42, 5.153, 2.266], [4.147, 4.472, 7.093], [2.917, 6.835, 5.957], [7.52, 6.598, 4.347], [8.098, 2.892, 7.923], [1.649, 3.045, 0.334], [3.416, 6.766, 8.982], [3.601, 2.576, 5.02], [0.083, 1.46, 8.998], [9.791, 3.265, 2.328], [1.078, 0.03, 1.147], [9.739, 0.526, 5.595], [6.627, 3.711, 5.074], [9.792, 6.25, 2.114]], "Zr": [[3.022, 0.156, 9.495], [9.908, 6.839, 6.671], [5.46, 3.489, 10.161], [7.194, 5.635, 7.632], [1.448, 4.579, 4.214], [3.376, 7.395, 2.987], [9.896, 4.94, 10.017], [1.347, 3.672, 7.651]]}}, "structure_relaxed_by_dft": {"cubic_cell_side_angstrom": 10.483, "positions_angstrom": {"Al": [[3.466, 2.141, 2.256], [0.724, 8.654, 4.786], [5.755, 8.766, 10.031], [6.186, 8.723, 2.537], [5.292, 9.135, 5.028], [3.01, 10.198, 3.591], [8.0, 9.327, 4.903], [8.788, 0.337, 2.324], [6.088, 0.42, 8.093], [1.996, 0.532, 6.518]], "N": [[3.01, 6.035, 4.408], [3.222, 5.884, 7.398], [9.618, 2.897, 8.697], [5.272, 2.579, 5.123], [0.227, 4.677, 6.149], [10.331, 6.765, 0.59], [7.049, 9.551, 8.924], [1.497, 1.549, 7.978], [7.156, 10.146, 1.858], [5.534, 7.661, 1.169], [6.723, 8.132, 4.31], [7.969, 6.496, 5.999], [2.951, 3.507, 6.237], [1.69, 9.286, 0.163], [5.121, 1.454, 2.568], [4.268, 8.242, 8.889], [1.31, 4.189, 9.634], [6.18, 4.859, 1.077], [4.036, 8.051, 5.939], [6.789, 5.034, 3.942], [9.991, 3.535, 3.931], [8.188, 6.666, 2.723], [0.717, 10.294, 5.542], [1.074, 1.406, 0.015], [7.954, 3.781, 6.339], [4.488, 9.177, 3.328], [2.83, 3.105, 3.602], [8.962, 4.609, 1.563]], "O": [[1.35, 7.439, 5.997], [6.542, 6.637, 9.388], [5.595, 4.833, 6.39], [1.829, 6.999, 9.288], [4.559, 1.035, 8.709], [9.104, 1.934, 1.751], [6.355, 1.841, 0.218], [3.163, 0.874, 5.107], [7.229, 1.601, 7.693], [9.523, 8.196, 4.924], [7.134, 3.919, 8.897], [10.294, 10.038, 1.95], [7.37, 2.538, 4.018], [9.146, 5.676, 8.313], [8.936, 0.21, 4.146], [9.64, 0.151, 8.896], [5.351, 9.895, 6.793], [9.818, 2.031, 6.088], [0.84, 3.506, 1.689], [2.334, 0.652, 2.199], [6.436, 0.084, 4.674], [3.298, 2.829, 0.62], [8.551, 10.126, 6.513], [4.422, 3.69, 8.445], [2.774, 9.818, 7.548], [4.23, 5.775, 10.028], [1.962, 8.753, 3.565], [4.841, 10.192, 0.381], [0.409, 6.101, 3.228], [2.422, 6.95, 1.323], [9.439, 8.229, 8.003]], "Si": [[4.148, 8.919, 7.342], [9.511, 3.575, 5.522], [6.078, 1.531, 4.01], [5.917, 0.645, 1.25], [1.343, 7.598, 0.271], [8.58, 9.578, 8.221], [5.672, 6.269, 0.276], [7.384, 5.122, 2.286], [4.132, 4.443, 7.063], [2.916, 6.812, 5.894], [7.484, 6.602, 4.354], [8.064, 2.912, 7.914], [1.658, 3.051, 0.33], [3.393, 6.721, 8.944], [3.593, 2.559, 4.994], [0.075, 1.463, 8.991], [9.761, 3.254, 2.319], [1.095, 0.029, 1.152], [9.722, 0.514, 5.575], [6.603, 3.726, 5.098], [9.74, 6.251, 2.11]], "Zr": [[2.977, 0.179, 9.452], [9.88, 6.831, 6.654], [5.416, 3.432, 10.14], [7.151, 5.673, 7.661], [1.464, 4.572, 4.183], [3.448, 7.377, 2.894], [9.861, 4.916, 9.999], [1.338, 3.655, 7.62]]}}, "run_times": ["melt and quench on the learned potential PET-MAD-S 1.6 (with VASP's single points, to correct its pressure), 6 runs (98 to 103 atoms): 2,634 to 2,880 s each on 4 vCPUs (Intel Xeon).", "r²SCAN+rVV10 relaxation in VASP, 6 runs (98 to 103 atoms): 170 to 1,460 s each on 16 vCPUs (AMD EPYC, Intel Xeon).", "r²SCAN response to a field in VASP, 4 runs (98 to 101 atoms): 1,218 to 1,681 s each on 16 vCPUs (AMD EPYC, Intel Xeon).", "r²SCAN+rVV10 force constants in VASP, 4 runs (98 to 101 atoms): 388 to 632 s each on 16 vCPUs (AMD EPYC, Intel Xeon).", "r²SCAN+rVV10 elastic constants in VASP, 5 runs (98 to 103 atoms): 496 to 1,108 s each on 16 vCPUs (AMD EPYC, Intel Xeon).", "HSE06 levels in VASP, 4 runs (98 to 101 atoms): 108 to 175 s each on 16 vCPUs (AMD EPYC, Intel Xeon).", "r²SCAN optical spectrum in VASP, 4 runs (98 to 101 atoms): 463 to 663 s each on 16 vCPUs (AMD EPYC, Intel Xeon).", "r²SCAN+rVV10 elastic constants in VASP, with no result: 715 s on 16 vCPUs (Intel Xeon)."]}